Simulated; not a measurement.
{"formula": "YSc4In5", "space_group": "P4/mmm", "property": "electric field gradients and quadrupole couplings", "method": {"name": "r²SCAN", "program": "dft", "known_error": "In our tests on 74 crystals, none a known magnet or with a U, 83 quadrupole couplings lay typically 10% from the measured ones, but small ones can be far off, and in four salts with nearly degenerate d orbitals Fe's Mössbauer splittings were mostly 1.6 to 3 times too large."}, "notes": ["The gradients are for atoms at rest. Vzz is the tensor's principal value of largest size. A coupling is the size of eQVzz/h, for the isotope's tabulated quadrupole moment Q (Stone, IAEA, INDC(NDS)-0833, 2021). A site's number counts its element's sites in the structure's order.", "Spin–orbit coupling is left out, which can move the gradients at and beside In. In our tests it moved some heavy elements' by next to nothing, and Bi's in Bi₂Se₃ by over half.", "The gradients are those of the magnetic state, whose order, uneven filling of the orbitals or slight distortion can give a site a gradient or an asymmetry that the structure's symmetry forbids. Where it makes a site's atoms differ, the largest is given. An NQR line leaves out the hyperfine field of that order, which would split it.", "The remaining notes are on the crystal's structure and ground state.", "r²SCAN can give a metal moments that are too large, or that the real one lacks, and can choose the wrong order."], "caution": "Some of these results are doubtful; see the notes after them.", "values": {"sites": {"Y": {"Vzz_1e21_V_per_m2": -0.19, "asymmetry": 0.0}, "Sc1": {"Vzz_1e21_V_per_m2": 1.05, "asymmetry": 0.0, "isotope": "45Sc", "quadrupole_coupling_size_MHz": 5.57, "highest_NQR_line_MHz": 1.19}, "Sc2": {"Vzz_1e21_V_per_m2": 1.15, "asymmetry": 0.0, "isotope": "45Sc", "quadrupole_coupling_size_MHz": 6.13, "highest_NQR_line_MHz": 1.31}, "In1": {"Vzz_1e21_V_per_m2": -12.9, "asymmetry": 0.0, "Vzz_axis": "along c", "isotope": "115In", "quadrupole_coupling_size_MHz": 240, "highest_NQR_line_MHz": 40.0}, "In2": {"Vzz_1e21_V_per_m2": -13.6, "asymmetry": 0.0, "Vzz_axis": "along c", "isotope": "115In", "quadrupole_coupling_size_MHz": 254, "highest_NQR_line_MHz": 42.3}, "In3": {"Vzz_1e21_V_per_m2": -12.9, "asymmetry": 0.0, "Vzz_axis": "along c", "isotope": "115In", "quadrupole_coupling_size_MHz": 240, "highest_NQR_line_MHz": 40.0}}}, "structure": {"cell": {"a": 3.261, "c": 21.684}, "sites": [["Y", "1a", 0, 0, 0], ["Sc", "2g", 0, 0, 0.2055], ["Sc", "2g", 0, 0, 0.4018], ["In", "1d", 0.5, 0.5, 0.5], ["In", "2h", 0.5, 0.5, 0.1077], ["In", "2h", 0.5, 0.5, 0.3036]], "relaxed_in": "r²SCAN", "starting_structure": "a calculated one from the Alexandria database"}, "ground_state": {"method": "r²SCAN", "program": "dft", "energy_above_hull_meV_per_atom": 15, "magnetic_order": "antiferromagnetic", "kind_of_order_is_decided_in_this_method": false}, "notes_on_the_results": {"notes": ["By Löwdin's projections, In1's p orbital along the axis of Vzz holds 1.02 electrons, and the two across it 0.77 each on average; In2's p orbital along the axis of Vzz holds 0.98 electrons, and the two across it 0.74 each on average; In3's p orbital along the axis of Vzz holds 1.02 electrons, and the two across it 0.77 each on average. These counts move charge from anions to cations, so they compare only between sites with like neighbours, and to about 0.03 electron. In our tests such counts followed large changes of a gradient, but not always those of about 10%.", "At Y, Sc1 and Sc2, a coarser mesh of k-points may change the gradient by up to a quarter, or by 0.04 × 10²¹ V/m² where it is small.", "The remaining notes are on the crystal's structure and ground state.", "The magnetic order is undecided, since the lowest states are too close to rank with confidence."]}, "run_times": {"this_property": ["r²SCAN single point with electric field gradients, 2 runs (20 atoms, spin-polarised): 50 s (392 k-points) and 51 s (242 k-points) on 16 vCPUs (AMD EPYC).", "r²SCAN single point (20 atoms, 256 k-points, spin-polarised): 56 s on 16 vCPUs (AMD EPYC).", "Together these used 42 vCPU-minutes."]}}